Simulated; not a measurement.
{"formula": "Ta3NbMn4", "space_group": "Pmmm", "property": "relaxed structure and formation energy", "method": {"name": "r²SCAN", "program": "our DFT code", "known_error": "On alloys and other crystals with few anions or none in our tests, it missed measured formation enthalpies by 0.05 eV per atom and volumes by 1.5% on average. Its competing phases and elements may have used any of our builds. Put on one zero, their energies agreed within 0.13 meV per atom in nine of ten, but about one magnetic run in fifty ended in another state."}, "notes": ["A learned potential took the relaxation's first steps, and DFT finished it. No distortion of lower symmetry was looked for, except any that an order of spins or orbitals brings, so the crystal may be unstable against one.", "The values with spin–orbit coupling rest on a further run, with no atom moved. All the others leave it out. In our tests on six compounds, our DFT code and VASP differed by 0.01 eV per atom on average in the coupling's effect on the formation energy.", "The hull is built from a list of measured and predicted phases of these elements, in the same method. Most of those were relaxed by a learned potential and then loosely by DFT, which in a few left the potential's cell as it was.", "In our tests the cohesive energies of 22 transition metals missed by 0.4 eV per atom on average, and a compound carries its elements' errors in proportion.", "The states at the Fermi level are averaged over about 0.1 eV.", "A label such as Ta1 counts that element's sites, in the structure's order.", "The formation energy is relative to bcc Ta, bcc Nb and antiferromagnetic δ-Mn (lower in r²SCAN than its usual form).", "Our list of phases has no other structure of this formula, so none was compared."], "values": {"formation_energy_eV_per_atom": -0.092, "energy_above_hull_meV_per_atom": 13, "cohesive_energy_eV_per_atom": 5.49, "band_gap_eV": 0.0, "states_at_fermi_level_per_eV_per_atom": 0.23, "unenhanced_sommerfeld_coefficient_mJ_per_K2_per_mol_of_atoms": 0.55, "density_g_per_cm3": 12.56, "volume_Å3_per_atom": 14.13, "magnetic_order": "none", "formation_energy_with_spin_orbit_eV_per_atom": -0.105, "band_gap_with_spin_orbit_eV": 0.0, "states_at_fermi_level_with_spin_orbit_per_eV_per_atom": 0.23, "dimensions_of_bonding": 3, "is_polar": false, "nearest_neighbours_Å": {"Ta–Mn": 2.63, "Nb–Mn": 2.64}, "neighbours": {"Ta1": "8 Mn (4 at 2.63 and 4 at 2.64 Å) and 6 Ta at 3.04 Å", "Ta2": "8 Mn at 2.64 Å, 4 Ta at 3.04 Å and 2 Nb at 3.05 Å", "Nb": "8 Mn at 2.64 Å, 2 Nb at 3.04 Å and 4 Ta at 3.05 Å", "Mn1": "8 Ta at 2.64 Å and 6 Mn at 3.04 Å", "Mn2": "4 Nb at 2.64 Å, 4 Ta at 2.64 Å and 6 Mn (2 at 3.04 and 4 at 3.05 Å)", "Mn3": "6 Ta (2 at 2.63 and 4 at 2.64 Å), 2 Nb at 2.64 Å and 6 Mn (4 at 3.04 and 2 at 3.05 Å)"}, "lowest_mixture_of_other_formulas": [{"formula": "TaMn", "space_group": "Pm-3m", "share_of_atoms": 0.75, "formation_energy_eV_per_atom": -0.131, "structure_is_by_analogy": true}, {"formula": "NbMn2", "space_group": "Ama2", "share_of_atoms": 0.188, "formation_energy_eV_per_atom": -0.037}, {"formula": "Nb", "share_of_atoms": 0.062}], "energy_above_that_mixture_meV_per_atom": 13}, "structure": {"cell": {"a": 3.045, "b": 4.309, "c": 8.619}, "sites": [["Ta", "1a", 0, 0, 0], ["Ta", "2r", 0, 0.5, 0.2496], ["Nb", "1c", 0, 0, 0.5], ["Mn", "1f", 0.5, 0.5, 0], ["Mn", "1h", 0.5, 0.5, 0.5], ["Mn", "2s", 0.5, 0, 0.2495]], "relaxed_in": "r²SCAN", "before_relaxation": {"source": "a calculated one from the Alexandria database", "space_group": "Pmmm", "cell": {"a": 3.062, "b": 4.334, "c": 8.669}, "sites": [["Ta", "1a", 0, 0, 0], ["Ta", "2r", 0, 0.5, 0.2496], ["Nb", "1c", 0, 0, 0.5], ["Mn", "1f", 0.5, 0.5, 0], ["Mn", "1h", 0.5, 0.5, 0.5], ["Mn", "2s", 0.5, 0, 0.2493]]}}, "notes_on_the_results": {"notes": ["The relaxed crystal is itself among the listed phases, one from Alexandria.", "No lower state came from starting with parallel or opposed spins.", "Its electrons could fill whole bands, but these overlap the next by at least 1.62 eV."]}, "run_times": {"relaxation_and_ground_state": ["The learned potential PET-OMat, first guess at the structure, which DFT may not use (8 atoms): 10 s on 4 vCPUs (AMD EPYC).", "Our DFT code, r²SCAN single point, 12 runs (8 atoms): from 8 s (288 k-points, light settings) to 27 s (288 k-points, spin-polarised, light settings) on 4 vCPUs (AMD EPYC), summing to 3.5 min.", "Our DFT code, r²SCAN single point, 6 runs (16 atoms, spin-polarised, light settings): from 16 s (144 k-points) to 20 s (120 k-points) on 16 vCPUs (AMD EPYC), summing to 1.8 min.", "Our DFT code, r²SCAN relaxation, 2 runs (8 atoms): 9 s (324 k-points, 5 steps) and 11 s (704 k-points, 4 steps) on 16 vCPUs (AMD EPYC).", "Our DFT code, r²SCAN single point, 2 runs (8 atoms, spin-polarised, light settings): 43 s (252 k-points) and 45 s (240 k-points) on 4 vCPUs (AMD EPYC).", "Our DFT code, r²SCAN single point with band energies (8 atoms, 420 k-points, bands at 336 k-points): 10 s on 16 vCPUs (AMD EPYC).", "Our DFT code, r²SCAN single point with density of states (8 atoms, 216 k-points, 1,728-point k-mesh for the density of states): 7 s on 16 vCPUs (AMD EPYC).", "Our DFT code, r²SCAN+SOC single point with density of states (8 atoms, 216 k-points, 1,728-point k-mesh for the density of states): 32 s on 16 vCPUs (AMD EPYC).", "Together these used 68 vCPU-minutes."]}}